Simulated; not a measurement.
{"formula": "Na2HoTmS4", "space_group": "P2/m", "property": "effective masses", "method": {"name": "r²SCAN without spin–orbit coupling or phonons, as the bare bands' conductivity masses, averaged over each edge's carriers at 300 K", "program": "Our DFT code and BoltzTraP2 26.3.1", "known_error": "We have no test with 4f electrons in the core, and in our tests against HSE06 with spin–orbit coupling, r²SCAN's mean masses were 8% off for the electrons of 12 semiconductors and 13% off for the holes of nine, which were mostly too light."}, "notes": ["A carrier's mass is the harmonic mean over directions.", "The distance to the next band is the least at one k-point, among the states within 0.1 eV of the edge.", "Real 4f levels, which are left out, can lie within the gap, and then take the place of a band edge.", "Spin–orbit coupling splits a degenerate valence top, and can make the holes' density-of-states mass lighter.", "Coordinates of k are in the reciprocal axes of the conventional cell.", "The remaining notes are on the crystal's structure and ground state.", "Ho and Tm are calculated as trivalent, with their 4f electrons held in the core, so those moments and levels are left out. Their PAW files are pslibrary's, regenerated with an added f projector that was set by agreement with VASP.", "Tm's empty 4f level may really lie below the conduction band, and narrow the gap.", "The gap in r²SCAN is usually too narrow, unless a real 4f level lies inside it."], "structure": {"cell": {"a": 6.809, "b": 3.931, "c": 6.986, "beta": 108.96}, "sites": [["Na", "1a", 0, 0, 0], ["Na", "1e", 0.5, 0.5, 0], ["Ho", "1f", 0, 0.5, 0.5], ["Tm", "1g", 0.5, 0, 0.5], ["S", "2m", 0.2443, 0, 0.7268], ["S", "2n", 0.2601, 0.5, 0.2742]], "relaxed_in": "r²SCAN", "starting_structure": "a calculated one from the Alexandria database"}, "values": {"electron_mass_mₑ": 0.56, "electron_masses_by_direction_mₑ": {"at 4° from the normal to the ab plane": 0.75, "across that direction": 0.5}, "electron_density_of_states_mass_mₑ": 1.2, "effective_density_of_conduction_states_at_300_K_per_cm3": 3.3e+19, "conduction_bottom_at": "zone-boundary point k = (0.5, 0.5, −0.5)", "distance_to_the_next_conduction_band_eV": 0.01, "hole_mass_mₑ": 0.95, "hole_masses_by_direction_mₑ": {"along a": 0.69, "along b": 0.7, "normal to the ab plane": 3.5}, "hole_density_of_states_mass_mₑ": 1.9, "effective_density_of_valence_states_at_300_K_per_cm3": 6.5e+19, "valence_top_at": "Γ", "distance_to_the_next_valence_band_eV": 0.0}, "ground_state": {"method": "r²SCAN", "program": "our DFT code", "energy_above_hull_meV_per_atom": 0, "magnetic_order_without_4f_moments": "none"}, "notes_on_the_results": {"notes": ["The conduction band comes within 0.02 eV of its bottom at Γ too.", "Two bands meet at the valence top, to within 5 meV."]}, "run_times": {"this_property": ["Our DFT code, r²SCAN single point with band energies (8 atoms, 54 k-points, bands at 91 k-points): 21 s on 4 vCPUs (Intel Xeon).", "Our DFT code, r²SCAN single point with band energies, 4 runs (8 atoms, 54 k-points): from 7 s (bands at 285 k-points) to 12 s (bands at 320 k-points) on 16 vCPUs (Intel Xeon), summing to 39 s.", "BoltzTraP2, band interpolation and Boltzmann transport (8 atoms, 5 bands, 600 irreducible k-points): 8 s on 4 vCPUs (Intel Xeon).", "Together these used 12 vCPU-minutes."]}}